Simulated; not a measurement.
{"formula": "CaAuGaAl2", "space_group": "I4mm", "property": "plasma frequency and Fermi velocity", "method": {"name": "r²SCAN", "program": "The DFT code and BoltzTraP2 26.3.1", "known_error": "In our tests on 28 metals, its plasma frequencies missed the measured ones by 13% in the median and were mostly too high, most of all in the magnets Fe and FeSn, at 1.7 and 2.6 times the measured."}, "notes": ["BoltzTraP2 interpolated the bands from 187 irreducible k-points. The sums over the Fermi surface are at 300 K, without spin–orbit coupling. The plasma frequency is Drude's, unscreened. All electrons are taken to have one mean free path λ, which isn't calculated. Correlations that make electrons heavier are left out."], "structure": {"cell": {"a": 4.137, "c": 11.502}, "sites": [["Ca", "2a", 0, 0, 0], ["Au", "2a", 0, 0, 0.3827], ["Ga", "2a", 0, 0, 0.6063], ["Al", "4b", 0, 0.5, 0.2468]], "relaxed_in": "r²SCAN", "starting_structure": "a calculated one from the Open Quantum Materials Database"}, "values": {"plasma_frequency_eV": 5.38, "rms_fermi_velocity_1e5_m_per_s": 8.32, "resistivity_times_mean_free_path_1e-16_ohm_m2": 14.8, "lowest_plasma_frequency_eV": 5.24, "highest_plasma_frequency_eV": 5.45, "resistivity_times_mean_free_path_along_best_axis_1e-16_ohm_m2": 14.7, "resistivity_times_mean_free_path_along_worst_axis_1e-16_ohm_m2": 15.1}, "ground_state": {"method": "r²SCAN", "program": "dft", "energy_above_hull_meV_per_atom": 0, "magnetic_order": "none"}, "notes_on_the_results": {"notes": ["The plasma frequency is 5.45 eV in the ab plane and 5.24 along c, with a root mean square of 5.38. On their own k-mesh, these sums have 0.32 states per eV and atom at the Fermi level.", "The resistivity times λ is 14.7 × 10⁻¹⁶ Ω m² in the ab plane and 15.1 along c, with a harmonic mean of 14.8."]}, "run_times": {"this_property": ["r²SCAN single point with band energies, 3 runs (5 atoms, 512 k-points): from 14 s (bands at 87 k-points) to 25 s (bands at 320 k-points) on 4 vCPUs (AMD EPYC), summing to 57 s.", "BoltzTraP2, band interpolation and Boltzmann transport, 2 runs (5 atoms, 3 bands): 8 s (87 irreducible k-points) and 13 s (187 irreducible k-points) on 4 vCPUs (AMD EPYC).", "Together these used 5.2 vCPU-minutes."]}}